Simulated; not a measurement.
{"formula": "BaRh3As2", "space_group": "C2/m", "property": "optical response and colour of a metal", "method": {"name": "r²SCAN", "program": "dft", "known_error": "In our tests on 21 metals, its reflectance near 633 nm missed the measured one by 4 percentage points in the median, but by 19 to 28 in copper, TiN and AuAl₂, and in an earlier test by 38 in VN."}, "notes": ["The spectrum is that of independent particles, without local fields or spin–orbit coupling. The free electrons' damping isn't calculated, but taken as 0.1 eV. The transitions between bands are smeared by 0.1 eV, and their lifetimes, which would smooth peaks and dips, are left out.", "A reflectance is a flat surface's at normal incidence, and the colour is that of its mirror reflection in daylight. They and ε are means over polarisations. The film is free-standing and has that mean ε, and the sunlight is AM1.5G. The sphere is far smaller than the wavelength, and a value for a range is a mean over photon energy.", "The lowest plasmon is taken as the first energy at which ε₁ rises through zero with an ε₂ under 2, or under 5 if that zero is sharp. The strongest peak of energy loss can lie far higher. Over 8 eV ε₁ often grazes zero, so the plasmon can be many eV wide, and another zero could have counted. Its energy hasn't been tested against measurement."], "structure": {"cell": {"a": 15.443, "b": 4.087, "c": 8.308, "beta": 114.57}, "sites": [["Ba", "4i", 0.1444, 0, 0.0646], ["Rh", "4i", 0.0457, 0, 0.3894], ["Rh", "4i", 0.3129, 0, 0.5596], ["Rh", "4i", 0.4049, 0, 0.3397], ["As", "4i", 0.1856, 0, 0.6625], ["As", "4i", 0.4764, 0, 0.7761]], "relaxed_in": "r²SCAN", "starting_structure": "a calculated one from the Alexandria database"}, "values": {"unscreened_plasma_energy_of_free_electrons_eV": 2.58, "least_unscreened_plasma_energy_over_polarisations_eV": 1.53, "polarisation_of_plasmon_and_onset": "in the direction in which the crystal conducts best", "lowest_plasmon_eV": 12.49, "interband_onset_eV": null, "reflectance_percent": {"450 nm": 45, "550 nm": 52, "633 nm": 54, "650 nm": 55}, "permittivity_at_633_nm": {"ε1": -3.0, "ε2": 16}, "interband_ε2": {"0.5 eV": 65, "0.75 eV": 47, "1 eV": 32, "1.25 eV": 26, "1.5 eV": 23, "2 eV": 16, "3 eV": 9.9, "5 eV": 6.1}, "plasmonic_quality_−ε1/ε2_at_633_nm": 0.18, "colour_CIELAB": {"L*": 77, "a*": 0, "b*": 6, "C*": 6}, "sunlight_absorbed_by_an_opaque_piece_percent": 45, "daylight_through_a_10_nm_film_percent": 31, "width_of_hyperbolic_range_eV": 0.0, "absorption_of_a_small_sphere_in_water_um2_per_um3": {"400 to 700 nm": 19, "700 to 1350 nm": 5.4}, "mean_interband_ε2_from_800_to_2500_nm": 36}, "ground_state": {"method": "r²SCAN", "program": "dft", "energy_above_hull_meV_per_atom": 35, "magnetic_order": "none"}, "notes_on_the_results": {"notes": ["The free electrons' plasma energy is 2.58 eV (3.1 along b, 2.9 at 14° from a and 1.5 at 38° from c). The plasmon is given for light polarised in the direction in which the crystal conducts best. That polarisation's ε₁ first rises through zero at 5.07 eV, but with an ε₂ of 4.8 that is too damped to count as a plasmon. With such a loss a zero counts only if its width is under a fifth of its energy, and this one's width is 4.41 eV. The lowest zero that is sharp, or has little loss, is the plasmon at 12.49 eV.", "For light polarised in the direction in which the crystal conducts best, the ε₂ of the transitions between bands is already over 1 at 0.3 eV, the lowest energy that is looked at, so no onset is given. A clear window, in which it stays under 1 just above the plasmon, is looked for only where the plasmon lies under 5 eV.", "At 633 nm, by axis, ε is −7.2 + 17i along b, −6.0 + 19i at 10° from a and 4.3 + 13i at 35° from c. Depending on the polarisation, the reflectance runs from 42 to 61%, a contrast of 19 points.", "The absorption of a small sphere of it in water has no strong, clear peak between 0.5 and 5 eV, but rises to 60 μm² per μm³ by 5 eV. The sphere's plasmon needs ε₁ near −3.5 and a small ε₂.", "From 0.3 eV, the lowest energy that is looked at, to 5.07 eV, ε₁ is negative for one polarisation and positive for another, and that is the widest of several such stretches. But to count as hyperbolic it has to be larger in size than ε₂ in both, and no such range is 0.05 eV wide. Within that stretch it comes nearest at 2.73 eV, where ε is −4.6 + 11i at 5° from a and 3.9 + 9.3i nearly perpendicular to the ab plane."]}, "run_times": {"this_property": ["r²SCAN single point with independent-particle optics (12 atoms, 288 k-points, 202 bands, k·p interpolation between the k-points): 86 s on 16 vCPUs (AMD EPYC)."]}}